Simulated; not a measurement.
{"formula": "Sc2Te3", "space_group": "C2/m", "property": "lattice thermal conductivity", "of": {"temperature_K": 300}, "method": {"name": "the phonons' Boltzmann equation with three-phonon, four-phonon and isotope scattering, and wave-like tunnelling between branches, on forces from r²SCAN+rVV10", "program": "The DFT code, phono3py 4.13 and FourPhonon 1.3, with our own scripts for the force constants", "known_error": "In our test of r²SCAN near 300 K on 44 crystals that are bonded in three dimensions, it lay typically 13% above single crystals' measured values and 50% above polycrystals', and one in ten was off by a factor of 2."}, "notes": ["The conductivity is a mean over directions, for the perfect lattice as it is at 0 K, whether or not that survives to this temperature.", "The force constants were fitted to the forces in 142 randomly displaced supercells, without the long-range forces of Born charges, for which the crystal's gap in r²SCAN+rVV10 is too narrow.", "The strongest bonds set the cubic forces' share, which says little of a loosely held atom.", "The carriers' medians are weighted by the heat that each mode carries, and that of the free path needn't be the product of the other two. These medians follow whichever modes still carry the heat, so more scattering can raise them.", "Branches are counted from the lowest at each wavevector.", "The phonons' mesh has 810 wavevectors, and a listed mode's share of the heat is that of all its equivalent wavevectors together. The modes nearest Γ also stand for the longer waves that the mesh misses, so their shares, and those of the lowest frequencies, depend on the mesh.", "Tunnelling between branches is in the conductivity, and is left out of the shares of the heat and of the medians.", "An element's sites are numbered in the order in which the structure lists them.", "Wavevectors q are in the reciprocal axes of the conventional cell.", "The values leave out spin–orbit coupling.", "The remaining notes are on the crystal's structure and ground state.", "With spin–orbit coupling a gap in r²SCAN+rVV10 is usually too narrow, so it needn't be nearer the real one than the gap without."], "caution": "The crystal's structure or ground state is in some doubt; see the notes after the results.", "values": {"conductivity_W_per_m_K": 3.7, "conductivity_by_axis_W_per_m_K": {"a": 4.3, "b": 3.7, "c": 3.4}, "principal_conductivities_W_per_m_K": [3.2, 3.7, 4.3], "isotopically_pure_conductivity_W_per_m_K": 3.8, "conductivity_in_100_nm_grains_W_per_m_K": 2.3, "conductivity_by_axis_within_one_100_nm_grain_W_per_m_K": {"a": 2.7, "b": 2.3, "c": 2.0}, "frequency_below_which_heat_is_carried_in_100_nm_grains_cm-1": {"50%": 48, "90%": 125}, "percent_of_heat_by_the_lowest_three_branches_in_100_nm_grains": 67, "lattice_thermal_diffusivity_mm2_per_s": 2.8, "isochoric_heat_capacity_MJ_per_m3_K": 1.34, "heat_carriers": {"median_free_path_nm": 55, "median_speed_km_per_s": 1.9, "median_lifetime_ps": 26, "percent_of_heat_capacity_that_carries_half_the_heat": 1.2}, "frequency_below_which_heat_is_carried_cm-1": {"50%": 38, "90%": 102}, "percent_of_heat_by_frequency_cm-1": {"0 to 20": 13, "20 to 40": 39, "40 to 60": 25, "60 to 80": 8, "80 to 100": 4, "100 to 120": 3, "120 to 140": 2, "over 140": 5}, "percent_of_heat_by_branch": {"1": 32, "2": 22, "3": 25, "4": 2, "5": 1, "6": 2, "7 to 30": 16}, "modes_that_carry_the_most_heat": [{"branch": 3, "at": "q = (0, 0, 1/9)", "equivalent_wavevectors": 2, "frequency_cm-1": 20, "speed_km_per_s": 3.6, "lifetime_ps": 140, "percent_of_heat": 3.1}, {"branch": 3, "at": "q = (1/9, 0, 0)", "equivalent_wavevectors": 2, "frequency_cm-1": 21, "speed_km_per_s": 3.8, "lifetime_ps": 120, "percent_of_heat": 2.9}, {"branch": 2, "at": "q = (1/9, 0, −1/9)", "equivalent_wavevectors": 2, "frequency_cm-1": 14, "speed_km_per_s": 2.1, "lifetime_ps": 310, "percent_of_heat": 2.4}, {"branch": 1, "at": "q = (0, 1/5, 1/9)", "equivalent_wavevectors": 4, "frequency_cm-1": 16, "speed_km_per_s": 2.1, "lifetime_ps": 160, "percent_of_heat": 2.1}, {"branch": 3, "at": "q = (0, 1/5, 0)", "equivalent_wavevectors": 2, "frequency_cm-1": 21, "speed_km_per_s": 3.9, "lifetime_ps": 73, "percent_of_heat": 1.9}, {"branch": 1, "at": "q = (0, 1/5, 0)", "equivalent_wavevectors": 2, "frequency_cm-1": 11, "speed_km_per_s": 2.1, "lifetime_ps": 220, "percent_of_heat": 1.7}, {"branch": 1, "at": "q = (1/9, 0, −1/9)", "equivalent_wavevectors": 2, "frequency_cm-1": 13, "speed_km_per_s": 2.0, "lifetime_ps": 230, "percent_of_heat": 1.6}, {"branch": 3, "at": "q = (1/9, 1/5, −1/9)", "equivalent_wavevectors": 4, "frequency_cm-1": 31, "speed_km_per_s": 3.5, "lifetime_ps": 40, "percent_of_heat": 1.5}], "heat_capacity_weighted_anharmonic_linewidth_percent_of_frequency": 1.5, "cubic_forces_at_classical_thermal_displacements_percent_of_harmonic": 19, "four_phonon_percent_of_heat_carrying_phonons_scattering": 5, "tunnelling_percent_of_conductivity": 4}, "structure": {"cell": {"a": 7.126, "b": 12.337, "c": 7.16, "beta": 109.52}, "sites": [["Sc", "2a", 0, 0, 0], ["Sc", "2d", 0, 0.5, 0.5], ["Sc", "4g", 0, 0.3355, 0], ["Te", "4i", 0.2483, 0, 0.7453], ["Te", "8j", 0.2491, 0.3336, 0.7496]], "relaxed_in": "r²SCAN+rVV10", "starting_structure": "a calculated one from the Alexandria database"}, "ground_state": {"method": "r²SCAN+rVV10", "program": "dft", "energy_above_hull_meV_per_atom": 0, "magnetic_order": "none"}, "notes_on_the_results": {"notes": ["The direction of the lowest principal value lies 7° from the normal to a and b.", "The conductivity would be 5% higher without four-phonon scattering, and unchanged in the relaxation-time approximation.", "Our own correction for the longest sound waves, which phono3py's mesh samples poorly, gives 11% of the conductivity.", "The grains' walls are taken to scatter every phonon. The conductivity in grains includes 0.14 W/(m K) of tunnelling, which was calculated again with the walls' scattering added to the modes' widths. The values by axis within one grain include tunnelling.", "Tunnelling isn't calculated again for the mean values without four-phonon scattering and with one isotope of each element, but is held at 0.14 W/(m K).", "By the fitted force constants, the lowest optical mode at Γ is 69 cm⁻¹, with 84% of its kinetic energy on Te (57% on Te2 and 27% on Te1) and 16% on Sc; and the lowest mode of the waves that double the cell, at q = (0, 0, 1/2), is 41 cm⁻¹, moving the atoms mostly along a, with 84% of its kinetic energy on Te (68% on Te2 and 16% on Te1) and 16% on Sc (13% on Sc3). A mode can be low because its atoms are heavy, so these shares needn't show which atom is held most loosely.", "A separate calculation of its harmonic spectrum, by frozen waves, found no imaginary mode at its own wavevectors.", "The remaining notes are on the crystal's structure and ground state.", "In r²SCAN+rVV10, a gap as narrow as this crystal's is often half the real one, or less.", "Spin–orbit coupling takes the ground state's density of states at the Fermi level from 0.00 to 0.02 per eV per atom."]}, "run_times": {"this_property": ["Drawing of randomly displaced supercells: 1 s on 4 vCPUs (AMD EPYC).", "r²SCAN+rVV10 single point, 146 runs: from 9 s (30 atoms, 16 k-points) to 65 s (50 atoms, 36 k-points) on 16 vCPUs (AMD EPYC), summing to 71 min.", "phono3py and FourPhonon, phonon Boltzmann transport with three-phonon scattering and randomly sampled four-phonon processes, after a fit of force constants to given forces (10 atoms, 810 three-phonon q-points): 6.0 min on 16 vCPUs (AMD EPYC).", "Together these used 20 vCPU-hours."]}}